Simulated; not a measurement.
{"formula": "MgFe3Al9", "space_group": "C2/m", "property": "Bader charges", "method": {"name": "r²SCAN, with Bader's analysis of the density", "program": "our DFT code", "known_error": "In our tests on over 100 crystals, our DFT code's and VASP's mean charges of an element differed by 0.01 e in the median, and by about 0.3 e at most, in perchlorates, where our DFT code's match a calculation with all the electrons."}, "notes": ["Sites are numbered by element in the order of the structure's list, and are given only where an element's atoms differ by 0.05 e or more.", "A Bader charge is not an oxidation state: in a salt it's usually smaller, and in an alloy it also counts how the atoms share the space.", "Our own script averages the atoms' charges, and gives any maximum of the density on a bond between two like atoms of a non-metal or metalloid to those atoms.", "Electrons between the atoms, as in an electride, count as an atom's unless the density has a maximum there.", "The remaining notes are on the crystal's structure and ground state.", "r²SCAN puts the magnetic metals Cr, Fe and Co too low in energy beside many of their compounds, so one that has been made can seem unstable, most of all where that element is among its competing phases.", "r²SCAN can give a metal moments that are too large, or that the real one lacks, and can choose the wrong order."], "values": {"mean_charges_e": {"Mg": 1.62, "Fe": -2.61, "Al": 0.69}, "charges_of_unlike_sites_e": {"Fe1": -3.35, "Fe2": -2.24, "Al1": 0.51, "Al2": 0.78, "Al3": 0.64}, "mean_basin_volumes_Å3": {"Mg": 6.3, "Fe": 23.6, "Al": 12.7}}, "structure": {"cell": {"a": 4.969, "b": 12.4, "c": 6.656, "beta": 110.87}, "sites": [["Mg", "2a", 0, 0, 0], ["Fe", "2d", 0, 0.5, 0.5], ["Fe", "4e", 0.25, 0.25, 0], ["Al", "2c", 0, 0, 0.5], ["Al", "8j", 0.0922, 0.3894, 0.2121], ["Al", "8j", 0.172, 0.1759, 0.3358]], "relaxed_in": "r²SCAN", "starting_structure": "a calculated one from the Alexandria database"}, "ground_state": {"method": "r²SCAN", "program": "our DFT code", "energy_above_hull_meV_per_atom": 40, "magnetic_order": "ferromagnetic"}, "run_times": {"this_property": ["Our DFT code, r²SCAN single point with Bader charges (13 atoms, 450 k-points, spin-polarised): 2.1 min on 16 vCPUs (AMD EPYC)."]}}